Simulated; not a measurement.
{"formula": "La2PdO4", "space_group": "Cmce", "property": "spin–orbit splittings at the band edges", "method": {"name": "r²SCAN with spin–orbit coupling", "program": "dft", "known_error": "In our tests on 11 semiconductors with no atom heavier than tellurium, r²SCAN's split-off energies were typically 5% under the measured ones (in Carrier and Wei, arXiv:cond-mat/0403409), while its gaps are usually too narrow, and its spin splittings have had only one test against measurement (Sakano et al., arXiv:1205.3005)."}, "notes": ["The bands, and so the gap, were made self-consistent with spin–orbit coupling, with no atom moved.", "The crystal has an inversion, which with time reversal keeps every level twofold, so no band's spins are split.", "Coordinates of k are in the reciprocal axes of the conventional cell."], "caution": "The crystal's structure or ground state is in some doubt; see the notes after the results.", "structure": {"cell": {"a": 12.873, "b": 5.731, "c": 5.729}, "sites": [["La", "8d", 0.3472, 0, 0], ["Pd", "4a", 0, 0, 0], ["O", "8e", 0.25, 0.2426, 0.25], ["O", "8f", 0, 0.2038, 0.7038]], "relaxed_in": "r²SCAN", "starting_structure": "a calculated one from the Alexandria database"}, "values": {"r²SCAN_gap_without_the_coupling_eV": 0.37, "r²SCAN_gap_with_the_coupling_eV": 0.34, "valence_top_at": "Γ", "conduction_bottom_at": "near k = (0.5, 0, 0)", "valence_spin_splitting_meV": 0, "valence_spin_splitting_coefficient_α_eV_Å": 0, "conduction_spin_splitting_meV": 0, "conduction_spin_splitting_coefficient_α_eV_Å": 0}, "ground_state": {"method": "r²SCAN", "program": "dft", "energy_above_hull_meV_per_atom": 24, "magnetic_order": "none"}, "notes_on_the_results": {"notes": ["Without the coupling, neither edge is a threefold level that lies clear of the other bands, so no split-off energy is given.", "The remaining notes are on the crystal's structure and ground state.", "In r²SCAN, a gap as narrow as this crystal's is often half the real one, or less."]}, "run_times": {"this_property": ["r²SCAN+SOC single point with band energies (14 atoms, 96 k-points, with a search for the band edges over many further k-points): 13 s on 16 vCPUs (AMD EPYC)."]}}